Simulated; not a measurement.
{"formula": "CuAg2In2", "space_group": "C2/c", "property": "Bader charges", "method": {"name": "r²SCAN, with Bader's analysis of the density", "program": "our DFT code", "known_error": "In our tests on over 100 crystals, our DFT code's and VASP's mean charges of an element differed by 0.01 e in the median, and by about 0.3 e at most, in perchlorates, where our DFT code's match a calculation with all the electrons."}, "notes": ["A Bader charge is not an oxidation state: in a salt it's usually smaller, and in an alloy it also counts how the atoms share the space.", "Our own script averages the atoms' charges, and gives any maximum of the density on a bond between two like atoms of a non-metal or metalloid to those atoms.", "Electrons between the atoms, as in an electride, count as an atom's unless the density has a maximum there."], "structure": {"cell": {"a": 13.007, "b": 5.549, "c": 5.312, "beta": 102.8}, "sites": [["Cu", "4e", 0, 0.0028, 0.25], ["Ag", "8f", 0.1776, 0.1278, 0.1081], ["In", "8f", 0.1079, 0.3611, 0.5595]], "relaxed_in": "r²SCAN", "starting_structure": "a calculated one from the Alexandria database"}, "values": {"mean_charges_e": {"Cu": -0.1, "Ag": -0.2, "In": 0.24}, "mean_basin_volumes_Å3": {"Cu": 13.8, "Ag": 19.0, "In": 20.8}}, "ground_state": {"method": "r²SCAN", "program": "our DFT code", "energy_above_hull_meV_per_atom": 81, "magnetic_order": "none"}, "run_times": {"this_property": ["Our DFT code, r²SCAN single point with Bader charges (10 atoms, 540 k-points): 20 s on 16 vCPUs (AMD EPYC)."]}}